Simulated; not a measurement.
{"formula": "SrLaAuSe3", "space_group": "Cmcm", "property": "dielectric response", "method": {"name": "r²SCAN perturbation theory for the field, and r²SCAN+rVV10 finite displacements for the vibrations, at 0 K", "program": "dft", "known_error": "In our tests against measurements, in r²SCAN, electronic permittivities over 5, in transition metals' compounds, were typically 16% too high (12 crystals), and static ones under 20 in those compounds were 13% off (10, mostly measured at room temperature)."}, "notes": ["The indices and the reflectance, at normal incidence, hold well below the gap and above the vibrations, and the polarisability is by Clausius and Mossotti's relation. A single permittivity is a mean over directions, and the single index and the reflectance follow from the mean electronic permittivity. The principal indices are listed lowest first, and the birefringence is their spread.", "Tensors have x along a and y in the plane of a and b, and a Born tensor is that of the atom at its site's listed position, with a row for each direction of the field. An element's sites are numbered in the structure's order.", "The listed frequencies are harmonic, at Γ and transverse, with each degenerate set given once. Stability away from Γ wasn't calculated.", "The values leave out spin–orbit coupling.", "The remaining notes are on the crystal's structure and ground state.", "The gap in r²SCAN+rVV10 is typically 20 to 30% too narrow, by our tests."], "values": {"static_permittivity": 17.4, "electronic_permittivity": 7.23, "ionic_permittivity": 10.2, "refractive_index": 2.69, "principal_refractive_indices": [2.598, 2.722, 2.746], "birefringence": 0.147, "reflectance_below_the_gap": 0.21, "electronic_polarisability_Å3_per_formula_unit": 25.9, "static_permittivity_tensor": [[19.9, 0, 0], [0, 13.3, 0], [0, 0, 18.9]], "electronic_permittivity_tensor": [[7.54, 0, 0], [0, 6.75, 0], [0, 0, 7.41]], "born_charges_e": [{"site": "Sr", "mean": 2.88, "tensor": [[2.78, 0, 0], [0, 3.36, 0], [0, 0, 2.51]]}, {"site": "La", "mean": 3.78, "tensor": [[4.29, 0, 0], [0, 2.46, 0.56], [0, 0.59, 4.6]]}, {"site": "Au", "mean": 0.69, "tensor": [[0.87, 0, 0], [0, 0.81, 0], [0, 0, 0.4]]}, {"site": "Se1", "mean": -2.62, "tensor": [[-2.71, 0, 0], [0, -2.23, 0], [0, 0, -2.92]]}, {"site": "Se2", "mean": -2.37, "tensor": [[-2.61, 0, 0], [0, -2.2, 0.27], [0, 0.36, -2.29]]}], "infrared_active_frequencies_cm-1": [21, 41, 56, 59, 92, 96, 112, 117, 128, 130, 134, 151, 157, 166, 172, 175], "permittivity_that_each_adds": [1.32, 0.82, 0.02, 0.06, 0.02, 0.63, 1.16, 0.15, 2.11, 0.9, 1.89, 0.25, 0.68, 0.01, 0.1, 0.03], "other_optical_frequencies_cm-1": [23, 44, 49, 54, 64, 74, 94, 116, 123, 126, 133, 133, 143, 152, 157, 171, 179], "highest_polar_longitudinal_frequency_cm-1": 197}, "structure": {"cell": {"a": 4.232, "b": 13.794, "c": 11.022}, "sites": [["Sr", "4c", 0, 0.2445, 0.25], ["La", "4a", 0, 0, 0], ["Au", "4c", 0, 0.5301, 0.25], ["Se", "4c", 0, 0.9097, 0.25], ["Se", "8f", 0, 0.3521, 0.5657]], "relaxed_in": "r²SCAN+rVV10", "starting_structure": "a calculated one from the Alexandria database"}, "ground_state": {"method": "r²SCAN+rVV10", "program": "dft", "energy_above_hull_meV_per_atom": 69, "magnetic_order": "none"}, "notes_on_the_results": {"notes": ["Of the 10.2 that the ions add to the mean permittivity, 2.11 comes from the vibration at 128 cm⁻¹ (kinetic energy 54% Se and 41% La), 1.89 from that at 134 cm⁻¹ (66% Se and 25% Sr) and 1.32 from that at 21 cm⁻¹ (66% Au, 20% Se and 11% La). The polar vibrations' mean frequency, weighted by what each adds and taken over inverse squares, is 50 cm⁻¹.", "The lowest optical vibration's kinetic energy is 66% Au, 20% Se and 11% La, and the highest one's 94% Se.", "The structure's symmetry forbids piezoelectricity."]}, "run_times": {"this_property": ["r²SCAN+rVV10 finite-difference Γ-point phonons with their ground state (12 atoms, 81 k-points): 1.9 min on 16 vCPUs (AMD EPYC).", "r²SCAN DFPT permittivity and Born charges with their ground state (12 atoms, 81 k-points, further k-points of its own for the field's response): 43 s on 16 vCPUs (AMD EPYC).", "Together these used 43 vCPU-minutes."]}}